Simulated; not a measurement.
{"formula": "ZrTi2Te4", "space_group": "C2/m", "property": "magnetic ordering temperature, exchange couplings and magnons", "method": {"name": "r²SCAN linear response, with a classical Monte Carlo", "program": "The DFT code and UppASD 6.0.2"}, "notes": ["The spins are turned slightly, with all the electrons free to relax, and the energy is mapped on E = −Σ J e·e over pairs of unit vectors, so a positive J favours parallel spins.", "The Curie–Weiss temperature is much rougher than an ordering temperature, and can have the wrong sign where couplings compete.", "A coupling's neighbours are the number of such pairs that an atom of its first site has, on average.", "The values leave out spin–orbit coupling.", "The remaining notes are on the crystal's structure and ground state.", "r²SCAN+rVV10 can give a metal moments that are too large, or that the real one lacks, and can choose the wrong order."], "caution": "Some of these results are doubtful; see the notes after them.", "structure": {"cell": {"a": 14.716, "b": 3.922, "c": 7.135, "beta": 119}, "sites": [["Zr", "2a", 0, 0, 0], ["Ti", "4i", 0.2458, 0, 0.2934], ["Te", "4i", 0.1136, 0, 0.4624], ["Te", "4i", 0.3611, 0, 0.0367]], "relaxed_in": "r²SCAN+rVV10", "starting_structure": "a calculated one from the Alexandria database"}, "values": {"curie_temperature_K": 160, "mean_field_temperature_K": 214, "curie_weiss_temperature_K": 214, "model_keeps_the_order": true, "magnon_bandwidth_meV": 228, "mean_spins_with_what_they_induce_μB": {"Ti": 0.81}, "chief_couplings": [{"pair": "Ti–Ti", "distance_Å": 3.49, "neighbours": 2, "J_meV": 11.8}, {"pair": "Ti–Ti", "distance_Å": 3.92, "neighbours": 2, "J_meV": 2.7}, {"pair": "Ti–Ti", "distance_Å": 4.68, "neighbours": 2, "J_meV": 3.7}, {"pair": "Ti–Ti", "distance_Å": 7.47, "neighbours": 2, "J_meV": 2.4}, {"pair": "Ti–Ti", "distance_Å": 7.61, "neighbours": 4, "J_meV": 3.8}, {"pair": "Ti–Ti", "distance_Å": 7.61, "neighbours": 4, "J_meV": -0.5}, {"pair": "Ti–Ti", "distance_Å": 7.84, "neighbours": 2, "J_meV": -1.7}]}, "ground_state": {"method": "r²SCAN+rVV10", "program": "dft", "energy_above_hull_meV_per_atom": 21, "magnetic_order": "ferromagnetic"}, "notes_on_the_results": {"notes": ["In this calculation it is a metal. The moment on Zr (0.20 μB) counts as induced, and not as a spin. Induced moments are by Hirshfeld's partitioning.", "All of one atom's couplings add up to: Ti +55.3 meV. The model fades them out between 12 and 24 Å, and each sum is of the faded ones, though the chief couplings are given whole.", "In the model this order is stable against every small turn, so no spiral, canting or other order lies lower.", "Moments this small change their size as they turn, which the model leaves out, so the temperatures may be wrong by a factor of two or more.", "The magnons are from linear spin-wave theory without anisotropy, and the stiffness D of ħω = Dq² is 574 meV Å², the geometric mean of three principal values that run from 270 to 1900. That is an exchange stiffness A of 2.1 pJ/m. But the long waves depend too much on distant couplings for that to be given as a value. The higher magnons would be broadened by the electrons' spin flips. The model holds these small moments at a fixed size, so its magnons may be far off.", "The response is on a k-mesh of 560 points, with a smearing of 0.1 eV.", "A metal's distant couplings converge slowly. In our test on 142 metals of up to 16 atoms, by the force theorem, a k-mesh 1.5 times as fine, with the couplings faded out by 36 Å, changed the mean-field temperature by a median 1%. It changed those stiffnesses and magnon speeds that we would give as values by a median 3%, and one in ten by over 14%, and it reversed the order's stability against small turns in 9 of the metals."]}, "run_times": {"this_property": ["r²SCAN single point (7 atoms, 96 k-points, spin-polarised, light settings): 12 s on 4 vCPUs (AMD EPYC).", "r²SCAN single point with exchange couplings (7 atoms, 560 k-points, spin-polarised): 4.3 min on 16 vCPUs (Intel Xeon).", "UppASD, classical Heisenberg Monte Carlo temperature scan with the model's ground state and spin waves (2 spins and 634 couplings per cell, supercells of some thousands of spins): 5.8 min on 2 vCPUs (AMD EPYC).", "Together these used 81 vCPU-minutes."]}}